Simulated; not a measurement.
{"formula": "Sc6NiGa5", "space_group": "Cmmm", "property": "orbital make-up of the electronic states", "method": {"name": "r²SCAN, with Löwdin's projections of the states", "program": "our DFT code", "known_error": "In our tests on 61 crystals, our DFT code and VASP agreed within 0.05 eV on a centre and 1 point on a share nine times in ten, but another choice of orbitals often changes a share by 10 to 60% of itself, and typically moves a centre by 0.1 eV, or by 0.3 for an early metal's d and 0.7 for a metal's p."}, "notes": ["Our DFT code projects the states on free atoms' orbitals, made orthogonal by Löwdin's method, and our own script averages over energy, so counts and shares are approximate.", "A shell's centre is the mean energy of the middle 80% of its filled states, over all its element's atoms, and its marks are the means around their 10% and 90% points. Its count includes its share of the bonds, so a formally empty shell has one too.", "Energies are from the Fermi level, and states are counted down to −12 eV, or −17 for Sc 3d, Ga 4s and Ga 4p. A shell may have gaps between its marks, so its centre is a mean and needn't be a level. Weight in a distant band can pull a mark far out, and the centre too.", "Densities of states are of both spins, and are converged to about 5%, except beside narrow peaks and in dips. Those at the Fermi level are averaged over about 0.1 eV, so beside a steep edge they take in its tail.", "The rest of the states lies in shells that aren't named, such as most elements' outer s, or in no orbital, as between the atoms. Most metals' empty p shells aren't projected on, so their neighbours' counts and shares take in part of that weight.", "The d shell of Sc is wide enough to take in part of the neighbours' states, so its weight in the filled states and at the Fermi level can be too high.", "The remaining notes are on the crystal's structure and ground state.", "r²SCAN can give a metal moments that are too large, or that the real one lacks, and can choose the wrong order."], "caution": "The crystal's structure or ground state is in some doubt; see the notes after the results.", "structure": {"cell": {"a": 4.693, "b": 14.085, "c": 6.602}, "sites": [["Sc", "4k", 0, 0, 0.2459], ["Sc", "8n", 0, 0.3365, 0.2448], ["Ni", "2b", 0.5, 0, 0], ["Ga", "2c", 0.5, 0, 0.5], ["Ga", "4i", 0, 0.1636, 0], ["Ga", "4j", 0, 0.1692, 0.5]], "relaxed_in": "r²SCAN", "starting_structure": "a calculated one from the Alexandria database"}, "values": {"filled_shells": {"Sc 3d": {"electrons_per_atom": 1.9, "centre_eV": -2.01, "lower_mark_eV": -5.6, "upper_mark_eV": -0.3}, "Ni 3d": {"electrons_per_atom": 8.8, "centre_eV": -2.17, "lower_mark_eV": -2.9, "upper_mark_eV": -1.2}, "Ga 4s": {"electrons_per_atom": 1.2, "centre_eV": -6.79, "lower_mark_eV": -8.5, "upper_mark_eV": -3.7}, "Ga 4p": {"electrons_per_atom": 2.5, "centre_eV": -2.63, "lower_mark_eV": -6.0, "upper_mark_eV": -0.9}}, "states_at_the_fermi_level_per_eV_per_atom": 0.48, "mean_states_per_eV_per_atom_in_ranges_from_the_fermi_level": {"−1.5 to 0 eV": 0.51, "−0.3 to 0 eV": 0.5, "0 to 0.3 eV": 0.56, "0 to 1.5 eV": 1.02}, "shares_at_the_fermi_level_percent": {"Sc 3d": 67, "Ga 4p": 14, "Ni 3d": 12, "Ga 4s": 2, "the rest": 5}, "states_at_the_fermi_level_per_eV_per_atom_of_its_element": {"Sc 3d": 0.64, "Ni 3d": 0.68, "Ga 4s": 0.027, "Ga 4p": 0.16}}, "ground_state": {"method": "r²SCAN", "program": "our DFT code", "energy_above_hull_meV_per_atom": 62, "magnetic_order": "ferromagnetic", "kind_of_order_is_decided_in_this_method": false}, "notes_on_the_results": {"notes": ["Within 1.5 eV of the Fermi level the density of states, per eV and atom and averaged over about 0.1 eV, is highest (1.41) at +1.25 eV. Within 1.5 eV of the Fermi level it is lowest (0.44) at −0.45 eV.", "The remaining notes are on the crystal's structure and ground state.", "The magnetic order is undecided, since the lowest states are too close to rank with confidence."]}, "run_times": {"this_property": ["Our DFT code, r²SCAN single point with density of states, 2 runs (12 atoms, 2,250-point k-mesh for the density of states, spin-polarised): 2.1 min (384 k-points) and 3.2 min (1,152 k-points) on 16 vCPUs (AMD EPYC)."]}}